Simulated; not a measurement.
{"formula": "CaMg2Bi2", "space_group": "P-3m1", "property": "relaxed structure and ground state", "method": {"name": "vdW-DF3-opt2", "program": "VASP 6.6.1", "in_general": "The crystal is relaxed with density functional theory in VASP, a plane-wave PAW code, using vdW-DF3-opt2, a nonlocal van der Waals functional, with spin. DFT starts from a learned potential's guess (PET-MAD or PET-OMat) where that lies near the starting structure, and from the starting structure too where the guess goes far. A few collinear magnetic orders are tried wherever a moment survives, and the relaxation keeps the starting symmetry unless such an order lowers it. All this is at 0 K, for perfectly ordered crystals, without zero-point energy, spin–orbit coupling or a Hubbard U. VASP gives the energies, forces and stresses, and our own optimiser moves the atoms and the cell, with the stress corrected for the finite cutoff.", "caveats": ["Spin–orbit coupling, which is left out, may narrow or close this gap. In our tests on 266 insulators with bismuth, pooled over methods from PBE and r²SCAN to hybrids and G₀W₀, it took 0.45 eV off the gap in the median, and up to 1.7."]}, "values": {"volume_Å3_per_atom": 29.74, "density_g_per_cm3": 5.66, "formation_energy_eV_per_atom": -0.596, "band_gap_eV": 0.55, "least_direct_gap_eV": 0.55, "magnetic_order": "none"}, "structure": {"cell": {"a": 4.746, "c": 7.623}, "sites": [["Ca", "1a", 0, 0, 0], ["Mg", "2d", "1/3", "2/3", 0.3716], ["Bi", "2d", "1/3", "2/3", 0.7629]], "relaxed_in": "vdW-DF3-opt2", "starting_structure": "a measured one from the Crystallography Open Database", "before_relaxation": {"space_group": "P-3m1", "cell": {"a": 4.724, "c": 7.651}, "sites": [["Ca", "1a", 0, 0, 0], ["Mg", "2d", "1/3", "2/3", 0.3699], ["Bi", "2d", "1/3", "2/3", 0.7587]]}}, "measured": ["Measured at 173 K: a = 4.724 Å and c = 7.651 Å (May et al., Inorganic Chemistry, 2011; COD 4326718). The relaxed volume is 0.6% larger. In the measured cell, the relaxed fractional coordinates put every atom within 0.04 Å of its measured place."], "notes_on_the_results": {"notes": ["Relaxed CaMg₂Bi₂: space group P-3m1, 5 atoms in the primitive cell, 29.74 Å³ per atom, 5.66 g/cm³", "Neighbours: Ca has 6 Bi at 3.28 Å [octahedron]. Mg has 4 Bi (3 at 2.93 and 1 at 2.98 Å) and 3 Mg at 3.37 Å. Bi has 4 Mg (3 at 2.93 and 1 at 2.98 Å) and 3 Ca at 3.28 Å. The shortest Ca–Mg distance is 3.94 Å.", "Formation energy: −0.596 eV per atom, from fcc Ca (space group Fm-3m), hcp Mg (space group P6_3/mmc) and rhombohedral Bi (space group R-3m).", "Magnetism: no moments survive from a start with parallel spins.", "Band gap (vdW-DF3-opt2): 0.55 eV, direct, at Γ. Spin–orbit coupling, which is left out, may narrow or close this gap. In our tests on 266 insulators with bismuth, pooled over methods from PBE and r²SCAN to hybrids and G₀W₀, it took 0.45 eV off the gap in the median, and up to 1.7."]}, "run_times": {"this_calculation": ["VASP, vdW-DF3-opt2 single point, 2 runs (5 atoms): 29 s (36 k-points, spin-polarised, light settings) and 32 s (196 k-points) on 16 vCPUs.", "The learned potential PET-OMat, finite-difference Hessian to precondition DFT's relaxation (5 atoms): 10 s on 4 vCPUs (AMD EPYC).", "VASP, vdW-DF3-opt2 relaxation (5 atoms, 75 k-points, 3 steps): 55 s on 16 vCPUs (AMD EPYC).", "VASP, vdW-DF3-opt2 single point with band energies (5 atoms, 196 k-points, bands at 155 k-points): 93 s on 16 vCPUs (Intel Xeon).", "Together these used 56 vCPU-minutes."]}}